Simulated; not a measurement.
{"property": "capture of carriers at a defect's level", "host": "α-Al₂O₃", "formula": "Al2O3", "space_group": "R-3c", "defect": "a vacancy of O next to a vacancy of O", "symbol": "v_O–v_O", "level": "(0/-1)", "series": ["Capture at the levels of v_O–v_O in α-Al₂O₃", "Capture at the (0/-1) level of v_O in α-Al₂O₃, alone and with a neighbouring defect"], "method": "Every value is calculated by DFT, and not measured, in our plane-wave PAW DFT code. Each is under its method's name: the screened hybrid HSE06; DD-r²SCAN, which is r²SCAN with a share of 1/ε∞ = 0.322 of unscreened exact exchange; the middle-range hybrid HISS; or plain r²SCAN, whose gap is too narrow. The cell has 190 sites, on r²SCAN's lattice, with one mean-value k-point and smooth cutoffs centred on 510 eV (HSE06 and HISS) and 540 eV (DD-r²SCAN and r²SCAN). Each charge's start came from a search of many sites, shapes and spins in r²SCAN and HSE06, on an earlier build. HSE06 relaxed those starts. To find two states that a downhill path joins, one charge's structure is then given the other charge and relaxed. Each method relaxed both states at those spins, and followed each along the line through the minima, with closed shells kept unpolarised. Lower electronic states were searched for at both minima's structures, and not at the other points. The points take a looser SCF tolerance than the default, which moved a test's energy by under 0.2 meV. Where the carrier leaves its orbital on the defect, the difference of the two curves is extended as a straight line. Levels have Kumagai and Oba's correction (Phys. Rev. B 89, 195205), and count from that method's own band edges. The ions beyond the cell are added, as a second vibration that a point charge displaces, to the relaxation energies, Huang–Rhys factors, light, barriers and cross-sections. Cross-sections follow Alkauskas, Yan and Van de Walle (Phys. Rev. B 90, 075202), on each method's anharmonic curves. All take HSE06's electron–phonon coupling with the bands within 26 meV of the edge, uncorrected for the cell's charge, and a point charge's Sommerfeld factor at HSE06's harmonic mean mass. That analysis is by our own code. There is no spin–orbit coupling, dispersion term, vibrational entropy or narrowing of the gap by vibrations.", "lab_check": {"result": "This kind missed most of the marks that were set before it was compared with measurements. Only its levels passed. The figures are HSE06's, mostly for Si, Ge and GaN, and no gate oxide or silicon nitride was checked.", "levels": "Passed in HSE06 and DD-r²SCAN, and missed in the other two. 55 of 57 were found, and missed by 0.13 eV on average (10% of the gap), and by up to 0.67. DD-r²SCAN's missed by 0.13, HISS's by 0.18 and r²SCAN's by 0.28. Differences within a host missed by 0.14 eV, which is 90% of their mean size, though those over 0.2 eV had the right sign in 93% of pairs. The only three in oxides (Ga₂O₃ and ZnO) were all about 0.4 eV too shallow (34 to 71% of their depth). HSE06's gaps of GaN and AlN are 8% too narrow, and the other hybrids' 5 to 16% too wide. Oxides' gaps may be further off.", "relaxation_energies": "Missed. 20 were too large by 0.17 eV on average (53% of the measured mean), as an offset and not a factor, and the other hybrids' were larger still. In GaN about 0.07 eV of that comes from how the measured ones are defined. Changes within a host were good to 28%, and those over 0.1 eV had the right sign in 96% of pairs. Ten phonon energies were 37% too low, largely as they leave out the ions beyond the cell.", "light": "Missed. All 16 energies were too low, by 0.45 eV on average (17%; DD-r²SCAN's missed by 12% and HISS's by 11%) and by up to 1.3 in ZnO, though changes over 0.2 eV within a host all had the right sign. Ten widths in GaN were within 11% on average, but their order was unreliable.", "cross_sections": "Missed badly. 30 of 44 got a value. The 16 that release under three times their relaxation energy were off by a median factor of 10, and by up to 10⁵. The other 14 were off by a median factor of about 6,000, and by up to 10¹⁰ or more, nearly all too low, as were all 7 at attractive centres.", "barriers": "Missed. The cross-sections' own had a value for only 11, which missed by 0.02 eV on average, or as much as their size. Of the 16 classical barriers on the curves, 8 were under 0.1 eV, and the rest were 0.12 to 2.3 eV. So a high barrier or a small cross-section here doesn't show that the real capture is slow."}, "known_error": "A random sample, of 69 levels of 25 defects, was repeated in HSE06 in a cell about twice as large, at one k-point. In gaps over 2 eV the levels moved by 0.3% of the gap on average, the relaxation energies by 1.5% of their mean and the barriers by 5% of theirs. In narrower gaps those were 1.3%, 7% and 27%, the last mostly in a few cases. Cross-sections typically moved under twofold, but at worst by over 10⁵ (in Ge). By the later, fuller set of those repeats, about one in nine distances between the minima, and one in seven Huang–Rhys factors, moved by 10% or more. Searching 26 crossings in all coordinates changed their barriers by about 20% of their mean, and lowered 5 by over 0.1 eV. In a small cell, VASP's HSE06 repeated 172 sums of the two relaxation energies to 0.3% of their mean in the wider gaps, and to 0.5% in the narrower. In one more it ended in another electronic state, and was 55% higher. A barrier that rests on an extended curve is rough. Searching 61 defects again, with three times the random moves, found a lower state at 7 of their 183 stable charges (4%).", "definitions": "Q is the mass-weighted distance along the straight line from the higher charge's minimum (x = 0) to the lower's (x = 1). A charge's relaxation energy is its energy at the other's structure above its own minimum. Its phonon energy is from the cell's curvature along Q about that minimum, and its Huang–Rhys factor counts the phonons in its relaxation. A barrier on the curves is the least classical energy at which the two states meet, with the carrier at its band's edge. Tunnelling or a crossing off the line can make a real activation energy far lower, and a repulsive centre's field adds to it. Marcus's is (released − λ)²/4λ, for the mean relaxation energy λ, where the two are within twofold. A capture is inverted if it releases more than the final charge's relaxation energy. Light's energies are vertical ones, between the level and that band's edge. They're given where they lie in the gap and both charges keep the carrier on the defect, and don't show that it glows. A width is at half height, for a Gaussian. It takes one vibration along the line for all those in the cell, and so is narrower than they would give wherever soft and stiff ones both take part. A cross-section is for direct capture by many phonons alone, into one final structure, and is the coefficient over √(3kT/m), with the density-of-states mass. It leaves out capture through excited or hydrogen-like states, other vibrations, Auger capture and light, so a real one can be far larger. The carrier is taken to be in its band, though many oxides trap holes by themselves. A host's atom between the sites, with an empty site beside it, has sometimes just swung aside by about 1 Å, with its bonds whole. A small v is a vacancy.", "band_gap_eV": {"HSE06": 8.11, "DD-r²SCAN": 10.15, "HISS": 9.45, "r²SCAN": 7.15}, "level_above_valence_band_eV": {"HSE06": 7.09, "DD-r²SCAN": 8.25, "HISS": 7.85, "r²SCAN": 6.3}, "distance_between_the_minima_u½Å": {"HSE06": 2.44, "DD-r²SCAN": 2.49, "HISS": 2.61, "r²SCAN": 2.3}, "longest_move_of_an_atom_Å": {"HSE06": 0.28, "DD-r²SCAN": 0.29, "HISS": 0.31, "r²SCAN": 0.27}, "part_of_each_relaxation_energy_from_ions_beyond_the_cell_eV": 0.39, "states": [{"charge": 0, "net_spin_μB": 0, "structure_in_HSE06": "A 4-fold site of O is empty. A 4-fold site of O is empty. The two empty sites are 2.62 Å apart.", "relaxation_energy_eV": {"HSE06": 1.28, "DD-r²SCAN": 1.35, "HISS": 1.38, "r²SCAN": 1.24}, "phonon_energy_meV": {"HSE06": 38, "DD-r²SCAN": 39, "HISS": 38, "r²SCAN": 39}, "Huang_Rhys_factor": {"HSE06": 27.0, "DD-r²SCAN": 28.0, "HISS": 30.0, "r²SCAN": 25.0}}, {"charge": -1, "net_spin_μB": 1, "structure_in_HSE06": "A 4-fold site of O is empty. A 4-fold site of O is empty. The two empty sites are 2.62 Å apart.", "relaxation_energy_eV": {"HSE06": 1.08, "DD-r²SCAN": 1.15, "HISS": 1.18, "r²SCAN": 1.04}, "phonon_energy_meV": {"HSE06": 33, "DD-r²SCAN": 33, "HISS": 33, "r²SCAN": 33}, "Huang_Rhys_factor": {"HSE06": 25.0, "DD-r²SCAN": 26.0, "HISS": 28.0, "r²SCAN": 23.0}}], "electron_capture": {"reaction": "v_O–v_O(0) + e⁻ → v_O–v_O(-1)", "centre": "neutral", "energy_released_eV": {"HSE06": 1.02, "DD-r²SCAN": 1.9, "HISS": 1.59, "r²SCAN": 0.85}, "barrier_on_the_curves_eV": {"HSE06": 0.0, "HISS": 0.05, "r²SCAN": 0.01}, "Marcus's_barrier_eV": {"HSE06": 0.01, "DD-r²SCAN": 0.08, "HISS": 0.02, "r²SCAN": 0.02}, "emitted_light_eV": {"DD-r²SCAN": 0.75, "HISS": 0.41}, "its_width_at_0_K_eV": {"DD-r²SCAN": 0.59}, "absorbed_light_that_frees_the_carrier_eV": {"HSE06": 2.3, "DD-r²SCAN": 3.25, "HISS": 2.98, "r²SCAN": 2.09}, "direct_multiphonon_cross_section_at_300_K_cm²": {"HSE06": 8.7e-14, "DD-r²SCAN": 4e-15, "HISS": 3.7e-14, "r²SCAN": 6.2e-14}, "its_range_among_the_hybrids_in_decades": 1.3, "in_HSE06": {"coupling_eV_per_u½Å": 0.11, "coupling_taken_at": "v_O–v_O(-1)", "Sommerfeld_factor_at_300_K": 1.0, "coefficient_at_300_K_cm³_per_s": 1.6e-06, "cross_section_cm²": {"150 K": 1.3e-13, "450 K": 6.5e-14}, "its_activation_energy_near_300_K_eV": -0.02}}, "hole_capture": {"reaction": "v_O–v_O(-1) + h⁺ → v_O–v_O(0)", "centre": "attractive", "energy_released_eV": {"HSE06": 7.09, "DD-r²SCAN": 8.25, "HISS": 7.85, "r²SCAN": 6.3}, "barrier_on_the_curves_eV": {"HSE06": "over 2.5", "DD-r²SCAN": "over 2.5", "HISS": "over 2.5", "r²SCAN": "over 2.5"}, "Marcus's_barrier_eV": {"HSE06": "over 2.5", "DD-r²SCAN": "over 2.5", "HISS": "over 2.5", "r²SCAN": "over 2.5"}, "emitted_light_eV": {"HSE06": 5.82, "DD-r²SCAN": 6.9, "HISS": 6.47, "r²SCAN": 5.06}, "its_width_at_0_K_eV": {"HSE06": 0.64, "DD-r²SCAN": 0.65, "HISS": 0.65, "r²SCAN": 0.64}, "absorbed_light_that_frees_the_carrier_eV": {"DD-r²SCAN": 9.4, "HISS": 9.04}, "doubts_on_the_cross_section": "In HSE06 the capture releases over three times its relaxation energy, where one vibration gives far too little, and other routes usually take over. The coupling along the line is very weak, as it is where symmetry forbids it, so other vibrations, or a band just past the edge, may carry the capture. An attractive centre often captures much faster through its hydrogen-like states.", "direct_multiphonon_cross_section_at_300_K_cm²": {"HSE06": "under 1e-24", "DD-r²SCAN": "under 1e-24", "HISS": "under 1e-24", "r²SCAN": "under 1e-24"}, "in_HSE06": {"coupling_eV_per_u½Å": 0.0, "coupling_taken_at": "v_O–v_O(0)", "Sommerfeld_factor_at_300_K": 15.0}}, "agreement_between_methods": {"the_level_lies": {"in the gap's upper half": "HSE06, DD-r²SCAN, HISS and r²SCAN"}, "the_lower_barrier_on_the_curves_is": {"the electron's": "HSE06, DD-r²SCAN, HISS and r²SCAN"}, "the_electron's_capture_is": {"not inverted": "HSE06 and r²SCAN", "inverted": "DD-r²SCAN and HISS"}, "the_hole's_capture_is": {"inverted": "HSE06, DD-r²SCAN, HISS and r²SCAN"}, "range_of_λ_among_the_hybrids_as_percent_of_its_mean": 8}, "atoms_in_HSE06": {"orbital_that_takes_the_carrier": "By Löwdin's projections at x = 0.5 and one k-point, which can make like atoms differ, it has 18% on Al4 (mostly p), 18% on Al3 (mostly p), 15% on Al2 (mostly p) and 15% on Al1 (mostly p), and 3% on the half of the atoms that is furthest from the defect.", "bonds_and_near_distances_that_change_most_Å_from_0_to_-1": ["Al1–O1 2.064 → 2.402", "O2–Al2 2.064 → 2.401", "Al1–Al6 3.406 → 3.102", "Al5–Al2 3.406 → 3.102", "Al1–Al3 3.056 → 2.816", "O3–Al2 1.986 → 2.056", "Al1–O4 1.986 → 2.056", "Al5–O7 1.845 → 1.902", "Al6–O6 1.845 → 1.902"], "shortest_distances_between_a_vacancy's_neighbours_Å": ["Al–Al 2.64 → 2.50 (2.79 in the perfect crystal)", "Al–Al 2.77 → 2.71 (2.79 in the perfect crystal)", "Al–Al 2.77 → 2.71 (2.79 in the perfect crystal)", "Al–Al 2.71 → 2.86 (2.65 in the perfect crystal)", "Al–Al 2.71 → 2.87 (2.65 in the perfect crystal)", "Al–Al 3.06 → 2.82 (3.22 in the perfect crystal)"], "columns": "atom | place at x = 0, in Å from the defect's middle | move to x = 1, in Å | moments at x = 0 and 1, in μB | Bader charges likewise", "nearest_atoms": ["Al1 | -0.06 -1.28 0.30 | -0.13 0.16 0.20 | 0.00 0.18 | 1.60 1.89", "Al2 | 0.06 1.28 -0.30 | 0.13 -0.16 -0.20 | 0.00 0.18 | 1.60 1.89", "Al3 | -2.33 0.00 1.90 | -0.01 -0.01 0.03 | 0.00 0.13 | 2.08 1.71", "Al4 | 2.33 0.00 -1.90 | 0.01 0.01 -0.03 | 0.00 0.13 | 2.08 1.71", "Al5 | -0.01 -1.40 -2.40 | 0.05 0.03 0.06 | 0.00 0.04 | 2.53 2.52", "Al6 | 0.01 1.40 2.40 | -0.05 -0.03 -0.06 | 0.00 0.04 | 2.53 2.52", "O1 | 0.72 -2.60 -1.09 | 0.02 -0.02 -0.05 | 0.00 0.00 | -1.75 -1.73", "O2 | -0.72 2.60 1.09 | -0.02 0.02 0.05 | 0.00 0.00 | -1.75 -1.73", "O3 | 1.46 1.37 1.10 | 0.02 0.00 -0.02 | 0.00 0.02 | -1.77 -1.76", "O4 | -1.46 -1.37 -1.10 | -0.02 0.00 0.02 | 0.00 0.02 | -1.77 -1.76", "O5 | -1.65 -1.27 3.25 | -0.04 -0.03 0.07 | 0.00 0.03 | -1.74 -1.75", "O6 | 0.73 2.87 3.25 | -0.01 -0.01 0.00 | 0.00 0.00 | -1.73 -1.72", "O7 | -0.73 -2.87 -3.25 | 0.01 0.01 0.00 | 0.00 0.00 | -1.73 -1.72"], "Bader_electrons_on_no_atom_in_the_whole_cell": [0.0, 0.65]}, "curves_in_HSE06": {"columns": "x | Q in u½Å | the cell's energy in eV above its own minimum, of v_O–v_O(0) | of v_O–v_O(-1). Brackets mark a point that the curve leaves out, as one charge's electrons are changing their state there or before it, and a dash one that wasn't obtained.", "points": ["-1.29 | -3.15 | 2.673 | –", "-1.02 | -2.48 | 1.458 | –", "-0.72 | -1.76 | 0.645 | (1.988)", "-0.39 | -0.94 | 0.165 | (1.294)", "0.00 | 0.00 | 0.000 | 0.687", "0.25 | 0.61 | 0.060 | 0.393", "0.50 | 1.22 | 0.232 | 0.178", "0.75 | 1.83 | 0.507 | 0.046", "1.00 | 2.44 | 0.882 | 0.000", "1.44 | 3.52 | 1.794 | 0.156", "1.86 | 4.53 | 2.953 | 0.624", "2.26 | 5.50 | 4.369 | 1.426", "2.65 | 6.46 | 6.109 | 2.630"]}, "host_crystal": {"primitive_cell_Å": ["-4.7596 0.0000 0.0000", "2.3798 -4.1219 0.0000", "-2.3798 1.3740 4.3321"], "supercell_matrix": [[-2, -3, -1], [0, 2, -1], [3, 0, -1]], "nearest_image_Å": 12.7, "means_over_directions_in_r²SCAN": {"optical_permittivity": 3.1, "static_permittivity": 10.1, "mean_longitudinal_optical_phonon_meV": 108}, "masses_of_one_band_and_valley_in_HSE06": {"electron": {"density_of_states": 0.38, "harmonic_mean": 0.38}, "hole": {"density_of_states": 2.1, "harmonic_mean": 0.9}}}, "run_times": ["HSE06 relaxation and search for lower electronic states in our DFT code, 3 runs (188 atoms): 18 to 22 s each on one H100.", "HSE06 in our DFT code: both charges' relaxations, the points of both curves, and the searches for lower electronic states (188 atoms): 117 s on one H100.", "HSE06 relaxation of the perfect supercell, and band edges in the primitive cell, in our DFT code (190 atoms): 22 s on one H200.", "HSE06 electron–phonon couplings with the band edges in our DFT code (188 atoms): 100 s on one H100.", "DD-r²SCAN in our DFT code: both charges' relaxations, the points of both curves, and the searches for lower electronic states (188 atoms): 173 s on one H100.", "DD-r²SCAN relaxation of the perfect supercell, and band edges in the primitive cell, in our DFT code (190 atoms): 14 s on one H200.", "HISS in our DFT code: both charges' relaxations, the points of both curves, and the searches for lower electronic states (188 atoms): 185 s on one H100.", "HISS relaxation of the perfect supercell, and band edges in the primitive cell, in our DFT code (190 atoms): 28 s on one H200.", "r²SCAN in our DFT code: both charges' relaxations, the points of both curves, and the searches for lower electronic states (188 atoms): 651 s on 32 vCPUs (AMD EPYC 9755).", "r²SCAN relaxation of the perfect supercell, and band edges in the primitive cell, in our DFT code (190 atoms): 12 s on 32 vCPUs (AMD EPYC)."]}